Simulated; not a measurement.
{"formula": "EuSe2", "space_group": "I4/mcm", "property": "the band gap in LAK, TASK, mTASK or HLE17, semilocal stand-ins for a hybrid", "method": {"name": "a meta-GGA made for gaps, starting from the crystal as relaxed in r²SCAN+rVV10", "program": "VASP 6.6.1", "settings": {"functional": "TASK"}, "run_in": "TASK", "in_general": "Each meta-GGA is self-consistent on the ground state's structure and magnetic order, without spin–orbit coupling. Against measured gaps, our mean signed errors for s–p semiconductors and for insulators over 4.5 eV were: TASK +0.1 and −0.5 eV, mTASK +0.4 and +0.5, LAK −0.2 and −2.4, HLE17 −0.3 and −1.7, and r²SCAN −0.6 and −2.5. All were low for oxides with empty d shells, and TASK averaged −0.7 in oxides and fluorides. VASP gives the levels, and our own scripts find the band edges. Any check in GPAW calls Libxc through a wrapper of our own for LAK and HLE17, and makes some of its PAW files afresh.", "caveats": ["In an insulator, potentials of this kind put the f levels of Eu too near the Fermi level. So a real gap that involves them usually comes out too small, and is often missing where the shell holds electrons.", "The ground state's runs didn't search the filling of the open d or f shell, so a state of lower energy, perhaps with a gap, may have been missed."]}, "notes": ["In an insulator, potentials of this kind put the f levels of Eu too near the Fermi level. So a real gap that involves them usually comes out too small, and is often missing where the shell holds electrons."], "values": {"band_gap_in_TASK_in_eV": 0, "excess_of_the_least_direct_gap_over_the_band_gap_in_TASK_in_eV": null}, "structure": {"cell": {"a": 6.342, "c": 7.621}, "sites": [["Eu", "4a", 0, 0, 0.25], ["Se", "8h", 0.1367, 0.6367, 0]], "relaxed_in": "r²SCAN+rVV10", "starting_structure": "a calculated one from the Alexandria database"}, "notes_on_the_results": {"notes": ["Band gap in TASK, by VASP, on the structure and in the magnetic order that r²SCAN+rVV10 gave: none, as the valence and conduction bands overlap, by at least 0.15 eV. It is a half-metal, with a gap of 1.34 eV in the minority spin. It keeps the ground state's symmetry and order of moments, so a gapped state with the orbitals or the charges ordered otherwise would be missed.", "Band gap in r²SCAN+rVV10 itself, by our DFT code in the ground state: none, as the valence and conduction bands overlap, by at least 0.27 eV.", "Moments within atomic spheres in TASK: Eu 6.82 μB (r²SCAN+rVV10 has 6.79)."]}, "run_times": {"this_calculation": ["VASP, TASK ground state and band-edge search, including its r²SCAN start (6 atoms, 144 k-points, spin-polarised): 19 min on 16 vCPUs (Intel Xeon)."]}}